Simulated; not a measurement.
{"formula": "GaAl7N8", "space_group": "Cm", "property": "a dopant's or impurity's charge states, levels and formation energy", "of": {"defect": "Pt on Ga's site"}, "series": ["Guests on Ga's site in GaAl7N8 (Cm)", "Pt on Ga's site in different crystals"], "results": {"r²SCAN": {"method": {"name": "r²SCAN supercell at one k-point, searched from several starting structures in PBEsol, corrected for its size, and set against HSE06's band edges, with the energies of the states that are stable or nearly so from a larger supercell of 128 atoms", "program": "VASP 6.6.1 for the supercells and the alignment of the band edges, and our DFT code for the host's permittivities, gap in HSE06 and competing phases, with our own scripts for the search, the relaxations and the size correction", "known_error": "As it's run here, against 33 measured levels of 4d and 5d metals on a site (21 in Si or Ge), this method was 0.18 eV off on average, or 14% of the gap (35% at worst), and mostly too high, where guessing mid-gap is 26% off. Any that it didn't find in the gap (5) count as at its edge. That passed our mark. The tests of the method as it's run here weren't blind: the calculation, and our rules for which values count, were refined after results on those cases had been seen, though nothing was fitted to them. Formation energies were checked only for 8 interstitial 3d metals in Si, and were 0.43 eV (16%) from measured ones on average, and mostly too low.", "formation_energies": "They are VASP's, all raised by 0.01 eV, which is our DFT code's difference from it on single points at a charge of 0, each with its own elements. That is because VASP's PAW files here are lighter."}, "values": {"host_band_gap_in_HSE06_eV": 5.23, "stable_charges": [3, 2, 1, 0, -1, -2, -3], "transition_levels": [{"charges": "+3/+2", "above_valence_band_eV": 0.1, "below_conduction_band_eV": 5.12}, {"charges": "+2/+1", "above_valence_band_eV": 0.78, "below_conduction_band_eV": 4.45}, {"charges": "+1/0", "above_valence_band_eV": 1.71, "below_conduction_band_eV": 3.52}, {"charges": "0/-1", "above_valence_band_eV": 2.99, "below_conduction_band_eV": 2.24}, {"charges": "-1/-2", "above_valence_band_eV": 3.66, "below_conduction_band_eV": 1.57}, {"charges": "-2/-3", "above_valence_band_eV": 4.32, "below_conduction_band_eV": 0.91}], "formation_energy_with_fermi_level_at_valence_band_top_eV": {"+3": 4.36, "+2": 4.46, "+1": 5.24, "0": 6.96, "-1": 9.94, "-2": 13.6, "-3": 17.92}, "formation_energy_with_fermi_level_in_mid_gap_eV": 6.96, "growth_for_these_energies": {"favours_the_defect": "most", "chemical_potentials_from_elements_at_0_K_eV": {"Pt": -1.36, "Ga": -0.27}, "in_equilibrium_with": ["N₂ gas at 1000 K and 1 bar", "solid PtGa₂ from the Materials Project", "solid GaN from the Materials Project"]}, "unpaired_electrons": {"+3": 0, "+2": 1, "+1": 2, "0": 3, "-1": 2, "-2": 1, "-3": 0}}, "bader_charges": {"method": "Bader's partition of r²SCAN's density in our DFT code, on VASP's structures and spins, in units of e. They are usually much smaller than formal charges.", "by_the_cell's_charge": {"+3": {"guest": 1.18, "atom_that_it_replaces": 1.65, "nearest_neighbours": [{"element": "N", "count": 4, "mean_charge": -1.68, "in_the_perfect_crystal": -2.29}]}, "+2": {"guest": 1.02, "atom_that_it_replaces": 1.65, "nearest_neighbours": [{"element": "N", "count": 4, "mean_charge": -1.82, "in_the_perfect_crystal": -2.29}]}, "+1": {"guest": 0.84, "atom_that_it_replaces": 1.65, "nearest_neighbours": [{"element": "N", "count": 4, "mean_charge": -1.94, "in_the_perfect_crystal": -2.29}]}, "0": {"guest": 0.63, "atom_that_it_replaces": 1.65, "nearest_neighbours": [{"element": "N", "count": 4, "mean_charge": -2.06, "in_the_perfect_crystal": -2.29}]}, "−1": {"guest": 0.31, "atom_that_it_replaces": 1.65, "nearest_neighbours": [{"element": "N", "count": 4, "mean_charge": -2.16, "in_the_perfect_crystal": -2.29}]}, "−2": {"guest": -0.14, "atom_that_it_replaces": 1.65, "nearest_neighbours": [{"element": "N", "count": 3, "mean_charge": -2.19, "in_the_perfect_crystal": -2.29}]}, "−3": {"guest": -0.66, "atom_that_it_replaces": 1.65, "nearest_neighbours": [{"element": "Al", "count": 1, "mean_charge": 2.49, "in_the_perfect_crystal": 2.5}, {"element": "N", "count": 4, "mean_charge": -2.3, "in_the_perfect_crystal": -2.29}]}}}, "second_code": {"method": "Our DFT code repeated the stable states in r²SCAN as single points on VASP's structures and spins, with its own PAW files and its own energies of the elements. It then searched each for a lower electronic state, with the spin free and the atoms held. The structures, the band edges, any change in a larger supercell and any hydrogen-like estimate are taken from the first calculation, so those aren't checked.", "levels_above_valence_band": {"(+3/+2)": {"VASP_eV": 0.1, "dft_eV": 0.15, "difference_as_percent_of_the_gap": 0.8}, "(+2/+1)": {"VASP_eV": 0.78, "dft_eV": 0.8, "difference_as_percent_of_the_gap": 0.4}, "(+1/0)": {"VASP_eV": 1.71, "dft_eV": 1.73, "difference_as_percent_of_the_gap": 0.2}, "(0/−1)": {"VASP_eV": 2.99, "dft_eV": 2.99, "difference_as_percent_of_the_gap": 0.0}, "(−1/−2)": {"VASP_eV": 3.66, "dft_eV": 3.65, "difference_as_percent_of_the_gap": -0.2}, "(−2/−3)": {"VASP_eV": 4.32, "dft_eV": 4.32, "difference_as_percent_of_the_gap": 0.0}}, "formation_energy_from_the_elements_in_mid_gap": {"VASP_eV": 5.86, "dft_eV": 5.87, "difference_as_percent": 0.1}, "search_by_charge": {"+3": "It found no state more than 0.05 eV lower.", "+2": "It found no state more than 0.05 eV lower.", "+1": "It found no state more than 0.05 eV lower.", "0": "It found no state more than 0.05 eV lower.", "−1": "It found no state more than 0.05 eV lower.", "−2": "It found no state more than 0.05 eV lower.", "−3": "It found no state more than 0.05 eV lower."}}, "g0w0": {"method": "Our DFT code ran G₀W₀ from r²SCAN, without spin–orbit coupling, on the host's own cell, with a k-mesh of 3×3×3, and on the defect's closed shells, with the supercell's 64 sites and one k-point. A closed shell's quasiparticle gives the level with the atoms held, and our own code corrects that for the cell's size, taking its charge as a point. VASP's energy of the relaxation that follows is added where an electron leaves, and subtracted where one arrives. A level that takes several electrons at once is the mean of its steps. These levels weren't converged in the cell's size or checked against measurements, and a d or f level can depend strongly on the functional from which G₀W₀ starts.", "host's_gap_eV": 5.96, "levels": {"(+3/+2)": {"r²SCAN's_level_as_percent_of_HSE06's_gap": 2, "G₀W₀'s_level_above_its_valence_band_eV": 0.07, "as_percent_of_its_gap": 1, "steps": [{"from_charge": 3, "to_charge": 2, "G₀W₀'s_level_with_the_atoms_held_eV": 0.58, "r²SCAN's_relaxation_energy_eV": 0.59, "change_in_a_larger_supercell_eV": 0.08}]}, "(−2/−3)": {"r²SCAN's_level_as_percent_of_HSE06's_gap": 83, "G₀W₀'s_level_above_its_valence_band_eV": 4.57, "as_percent_of_its_gap": 77, "steps": [{"from_charge": -3, "to_charge": -2, "G₀W₀'s_level_with_the_atoms_held_eV": 3.67, "r²SCAN's_relaxation_energy_eV": 0.87, "change_in_a_larger_supercell_eV": 0.03}]}}}}, "HSE06": {"method": {"name": "HSE06 supercell at one k-point, with the atoms relaxed from where r²SCAN left them after a search in PBEsol, and corrected for its size, with r²SCAN's changes of energy in a larger supercell of 128 atoms", "program": "Our DFT code, after the semilocal runs in VASP 6.6.1, with our own scripts for the search, the relaxations and the size correction", "known_error": "As it's run here, against 33 measured levels of 4d and 5d metals on a site (21 in Si or Ge), this method was 0.12 eV off on average, or 10% of the gap (32% at worst), and mostly too high, where guessing mid-gap is 26% off. Any that it didn't find in the gap (6) count as at its edge. That passed our mark. The tests of the method as it's run here weren't blind: the calculation, and our rules for which values count, were refined after results on those cases had been seen, though nothing was fitted to them."}, "values": {"host_band_gap_eV": 5.23, "stable_charges": [2, 1, 0, -1, -2, -3], "transition_levels": [{"charges": "+2/+1", "above_valence_band_eV": 0.55, "below_conduction_band_eV": 4.68}, {"charges": "+1/0", "above_valence_band_eV": 1.52, "below_conduction_band_eV": 3.71}, {"charges": "0/-1", "above_valence_band_eV": 2.8, "below_conduction_band_eV": 2.43}, {"charges": "-1/-2", "above_valence_band_eV": 3.55, "below_conduction_band_eV": 1.68}, {"charges": "-2/-3", "above_valence_band_eV": 4.23, "below_conduction_band_eV": 0.99}], "capture_of_a_carrier": {"charge_before": -1, "captures": "hole", "zero_phonon_line_eV": 2.8, "relaxation_energy_eV": 0.61, "mean_phonon_energy_meV": 71, "huang_rhys_factor": 8.7, "classical_barrier_to_nonradiative_capture_eV": 1.95, "emission_peak_if_radiative_eV": 2.19, "emission_width_at_300_K_eV": 0.52}}}, "DD-RSH-CAM": {"method": {"name": "DD-RSH-CAM supercell at one k-point, with the atoms relaxed from where r²SCAN left them after a search in PBEsol, and corrected for its size, with r²SCAN's changes of energy in a larger supercell of 128 atoms", "program": "Our DFT code, after the semilocal runs in VASP 6.6.1, with our own scripts for the search, the relaxations and the size correction", "known_error": "As it's run here, against 31 measured levels of 4d and 5d metals on a site (21 in Si or Ge), this method was 0.17 eV off on average, or 13% of the gap (32% at worst), and mostly too high, where guessing mid-gap is 25% off. Any that it didn't find in the gap (6) count as at its edge. That passed our mark. It gave no value for 2 more. The tests of the method as it's run here weren't blind: the calculation, and our rules for which values count, were refined after results on those cases had been seen, though nothing was fitted to them."}, "values": {"host_band_gap_eV": 5.99, "stable_charges": [3, 2, 1, 0, -1, -2, -3], "transition_levels": [{"charges": "+3/+2", "above_valence_band_eV": 0.27, "below_conduction_band_eV": 5.71}, {"charges": "+2/+1", "above_valence_band_eV": 0.96, "below_conduction_band_eV": 5.03}, {"charges": "+1/0", "above_valence_band_eV": 1.89, "below_conduction_band_eV": 4.1}, {"charges": "0/-1", "above_valence_band_eV": 3.35, "below_conduction_band_eV": 2.64}, {"charges": "-1/-2", "above_valence_band_eV": 4.19, "below_conduction_band_eV": 1.8}, {"charges": "-2/-3", "above_valence_band_eV": 4.88, "below_conduction_band_eV": 1.11}], "capture_of_a_carrier": {"charge_before": -1, "captures": "hole", "zero_phonon_line_eV": 3.35, "relaxation_energy_eV": 0.59, "mean_phonon_energy_meV": 76, "huang_rhys_factor": 7.8, "classical_barrier_to_nonradiative_capture_eV": 3.21, "emission_peak_if_radiative_eV": 2.76, "emission_width_at_300_K_eV": 0.53}}}}, "formation_energy_from_the_elements_in_mid_gap": {"about": "The guest comes from its element at 0 K, and any atom that it replaces returns to its own, so no compound limits their chemical potentials. The Fermi level is in the middle of HSE06's gap, and each method has its own lowest charge there. The elements have r²SCAN's structures and magnetic orders in each method, but for weak moments and moves worth under 0.05 eV, and any change that r²SCAN found in a larger supercell is added in each. Unless it's noted otherwise, the r²SCAN and rev-vdW-DF2 values are VASP's, shifted by our DFT code's difference from it on single points in r²SCAN. The HSE06 value comes from the same code and supercells as its levels, with no dispersion forces. The rev-vdW-DF2 value comes from single points in VASP on r²SCAN's structures and spins, at each charge within 0.5 eV of the lowest in r²SCAN. HSE06's and rev-vdW-DF2's formation energies haven't been checked against measurements. HSE06's value rests on elemental Pt, and a hybrid is poorly suited to a metal with partly filled d bands.", "r²SCAN": {"program": "VASP, shifted towards our DFT code", "charge": 0, "energy_eV": 5.87}, "HSE06": {"program": "our DFT code", "charge": 0, "energy_eV": 5.79, "by_charge_with_fermi_level_at_valence_band_top_eV": {"+2": 3.72, "+1": 4.27, "0": 5.79, "−1": 8.6, "−2": 12.15, "−3": 16.38}}, "rev-vdW-DF2": {"program": "VASP, shifted towards our DFT code", "charge": 0, "energy_eV": 5.82}, "agreement": {"on_the_sign": "they agree", "spread_eV": 0.08, "spread_as_percent_of_the_mean_size": 1}}, "explaining_quantities": {"about": "These are for the first supercell, and the charges that came out stable, except those whose energy is only an estimate. Each functional relaxes from the last one's structure, and stops once it's predicted to gain under 8 meV more (16 in r²SCAN, after its first step), so distances may be a few hundredths of an Å off its own minimum, or still the last one's. One k-point can split bonds that should be equal, by as much as 6% for a soft centre in a narrow gap, and so a splitting of that size doesn't show a real distortion. A guest's move off its site may be false too. Orbitals are Kohn–Sham ones at the supercell's one k-point, which misses the band edges, and count from that functional's own valence-band top with no correction for the cell's charge, so they aren't transition levels. The nearest atoms needn't all be bonded.", "host_band_edges_on_r²SCAN's_structure_with_the_mean_potentials_aligned": {"r²SCAN": {"valence_band_top_eV": 0.0, "conduction_band_bottom_eV": 4.48}, "HSE06": {"valence_band_top_eV": -0.63, "conduction_band_bottom_eV": 4.59}}, "host_static_permittivity_in_r²SCAN_principal_values": [8.0, 8.0, 9.3], "r²SCAN": {"moments_and_shares": "within VASP's atomic spheres", "nearest_atoms_of_the_replaced_atom_Å": {"N": [1.94, 1.94, 1.94, 1.95]}, "by_charge": {"+3": {"nearest_atoms_Å": {"N": [1.94, 1.94, 1.94, 2.01]}, "guest_off_its_site_Å": 0.13, "largest_move_of_a_host_atom_Å": 0.11, "the_cell's_moment_μB": 0, "highest_filled_orbital": {"eV": -0.35, "percent_on_the_guest": 2}, "lowest_empty_orbital": {"eV": 0.64, "percent_on_the_guest": 48}}, "+2": {"nearest_atoms_Å": {"N": [1.99, 2.0, 2.0, 2.04]}, "guest_off_its_site_Å": 0.16, "largest_move_of_a_host_atom_Å": 0.15, "the_cell's_moment_μB": 1, "moment_on_the_guest_μB": 0.42, "highest_filled_orbital": {"eV": 0.38, "percent_on_the_guest": 46}, "lowest_empty_orbital": {"eV": 0.98, "percent_on_the_guest": 48}}, "+1": {"nearest_atoms_Å": {"N": [2.04, 2.07, 2.07, 2.07]}, "guest_off_its_site_Å": 0.1, "largest_move_of_a_host_atom_Å": 0.16, "the_cell's_moment_μB": 2, "moment_on_the_guest_μB": 0.86, "highest_filled_orbital": {"eV": 0.81, "percent_on_the_guest": 46}, "lowest_empty_orbital": {"eV": 1.46, "percent_on_the_guest": 52}}, "0": {"nearest_atoms_Å": {"N": [2.11, 2.11, 2.12, 2.12]}, "guest_off_its_site_Å": 0.05, "largest_move_of_a_host_atom_Å": 0.21, "the_cell's_moment_μB": 3, "moment_on_the_guest_μB": 1.39, "highest_filled_orbital": {"eV": 1.08, "percent_on_the_guest": 50}, "lowest_empty_orbital": {"eV": 2.15, "percent_on_the_guest": 62}}, "-1": {"nearest_atoms_Å": {"N": [2.06, 2.2, 2.22, 2.22]}, "guest_off_its_site_Å": 0.29, "largest_move_of_a_host_atom_Å": 0.41, "the_cell's_moment_μB": 2, "moment_on_the_guest_μB": 0.99, "highest_filled_orbital": {"eV": 1.84, "percent_on_the_guest": 62}, "lowest_empty_orbital": {"eV": 2.64, "percent_on_the_guest": 63}}, "-2": {"nearest_atoms_Å": {"N": [2.06, 2.17, 2.23, 2.54]}, "guest_off_its_site_Å": 0.5, "largest_move_of_a_host_atom_Å": 0.46, "the_cell's_moment_μB": 1, "moment_on_the_guest_μB": 0.54, "highest_filled_orbital": {"eV": 2.0, "percent_on_the_guest": 59}, "lowest_empty_orbital": {"eV": 2.92, "percent_on_the_guest": 67}}, "-3": {"nearest_atoms_Å": {"N": [2.11, 2.15, 2.51, 2.51], "Al": [2.45, 2.63, 2.63]}, "guest_off_its_site_Å": 0.59, "largest_move_of_a_host_atom_Å": 0.46, "the_cell's_moment_μB": 0, "highest_filled_orbital": {"eV": 2.16, "percent_on_the_guest": 60}, "lowest_empty_orbital": {"eV": 5.69, "percent_on_the_guest": 6}}}}, "HSE06": {"moments_and_shares": "Hirshfeld's and Voronoi's, in our DFT code", "nearest_atoms_of_the_replaced_atom_Å": {"N": [1.93, 1.93, 1.94, 1.95]}, "by_charge": {"+2": {"nearest_atoms_Å": {"N": [1.97, 1.97, 1.97, 2.01]}, "guest_off_its_site_Å": 0.16, "largest_move_of_a_host_atom_Å": 0.13, "the_cell's_moment_μB": 1, "moment_on_the_guest_μB": 0.43, "highest_filled_orbital": {"eV": 0.34, "percent_on_the_guest": 31}, "lowest_empty_orbital": {"eV": 1.9, "percent_on_the_guest": 36}}, "+1": {"nearest_atoms_Å": {"N": [2.01, 2.04, 2.04, 2.04]}, "guest_off_its_site_Å": 0.1, "largest_move_of_a_host_atom_Å": 0.14, "the_cell's_moment_μB": 2, "moment_on_the_guest_μB": 0.9, "highest_filled_orbital": {"eV": 0.78, "percent_on_the_guest": 32}, "lowest_empty_orbital": {"eV": 2.43, "percent_on_the_guest": 40}}, "0": {"nearest_atoms_Å": {"N": [2.08, 2.09, 2.09, 2.09]}, "guest_off_its_site_Å": 0.03, "largest_move_of_a_host_atom_Å": 0.17, "the_cell's_moment_μB": 3, "moment_on_the_guest_μB": 1.49, "highest_filled_orbital": {"eV": 1.11, "percent_on_the_guest": 34}, "lowest_empty_orbital": {"eV": 3.12, "percent_on_the_guest": 46}}, "-1": {"nearest_atoms_Å": {"N": [2.08, 2.17, 2.17, 2.17]}, "guest_off_its_site_Å": 0.2, "largest_move_of_a_host_atom_Å": 0.34, "the_cell's_moment_μB": 2, "moment_on_the_guest_μB": 1.09, "highest_filled_orbital": {"eV": 1.93, "percent_on_the_guest": 45}, "lowest_empty_orbital": {"eV": 3.63, "percent_on_the_guest": 48}}, "-2": {"nearest_atoms_Å": {"N": [2.05, 2.15, 2.19, 2.51]}, "guest_off_its_site_Å": 0.44, "largest_move_of_a_host_atom_Å": 0.42, "the_cell's_moment_μB": 1, "moment_on_the_guest_μB": 0.59, "highest_filled_orbital": {"eV": 2.08, "percent_on_the_guest": 45}, "lowest_empty_orbital": {"eV": 4.07, "percent_on_the_guest": 52}}, "-3": {"nearest_atoms_Å": {"N": [2.09, 2.12, 2.5, 2.5], "Al": [2.48]}, "guest_off_its_site_Å": 0.56, "largest_move_of_a_host_atom_Å": 0.43, "the_cell's_moment_μB": 0, "highest_filled_orbital": {"eV": 2.32, "percent_on_the_guest": 38}, "lowest_empty_orbital": {"eV": 6.45, "percent_on_the_guest": 2}}}}, "DD-RSH-CAM": {"moments_and_shares": "Hirshfeld's and Voronoi's, in our DFT code", "nearest_atoms_of_the_replaced_atom_Å": {"N": [1.93, 1.93, 1.94, 1.95]}, "by_charge": {"+3": {"nearest_atoms_Å": {"N": [1.9, 1.9, 1.9, 1.97]}, "guest_off_its_site_Å": 0.12, "largest_move_of_a_host_atom_Å": 0.12, "the_cell's_moment_μB": 0, "highest_filled_orbital": {"eV": -0.39, "percent_on_the_guest": 1}, "lowest_empty_orbital": {"eV": 2.53, "percent_on_the_guest": 35}}, "+2": {"nearest_atoms_Å": {"N": [1.96, 1.96, 1.98, 2.0]}, "guest_off_its_site_Å": 0.14, "largest_move_of_a_host_atom_Å": 0.13, "the_cell's_moment_μB": 1, "moment_on_the_guest_μB": 0.43, "highest_filled_orbital": {"eV": 0.25, "percent_on_the_guest": 29}, "lowest_empty_orbital": {"eV": 2.86, "percent_on_the_guest": 36}}, "+1": {"nearest_atoms_Å": {"N": [2.0, 2.04, 2.04, 2.04]}, "guest_off_its_site_Å": 0.09, "largest_move_of_a_host_atom_Å": 0.14, "the_cell's_moment_μB": 2, "moment_on_the_guest_μB": 0.92, "highest_filled_orbital": {"eV": 0.68, "percent_on_the_guest": 29}, "lowest_empty_orbital": {"eV": 3.35, "percent_on_the_guest": 40}}, "0": {"nearest_atoms_Å": {"N": [2.08, 2.09, 2.09, 2.1]}, "guest_off_its_site_Å": 0.02, "largest_move_of_a_host_atom_Å": 0.17, "the_cell's_moment_μB": 3, "moment_on_the_guest_μB": 1.54, "highest_filled_orbital": {"eV": 0.97, "percent_on_the_guest": 30}, "lowest_empty_orbital": {"eV": 4.2, "percent_on_the_guest": 46}}, "-1": {"nearest_atoms_Å": {"N": [2.11, 2.16, 2.16, 2.17]}, "guest_off_its_site_Å": 0.15, "largest_move_of_a_host_atom_Å": 0.32, "the_cell's_moment_μB": 2, "moment_on_the_guest_μB": 1.18, "highest_filled_orbital": {"eV": 1.97, "percent_on_the_guest": 43}, "lowest_empty_orbital": {"eV": 4.78, "percent_on_the_guest": 50}}, "-2": {"nearest_atoms_Å": {"N": [2.06, 2.16, 2.19, 2.52]}, "guest_off_its_site_Å": 0.43, "largest_move_of_a_host_atom_Å": 0.41, "the_cell's_moment_μB": 1, "moment_on_the_guest_μB": 0.65, "highest_filled_orbital": {"eV": 2.13, "percent_on_the_guest": 41}, "lowest_empty_orbital": {"eV": 5.31, "percent_on_the_guest": 53}}, "-3": {"nearest_atoms_Å": {"N": [2.08, 2.12, 2.53, 2.53], "Al": [2.46]}, "guest_off_its_site_Å": 0.59, "largest_move_of_a_host_atom_Å": 0.43, "the_cell's_moment_μB": 0, "highest_filled_orbital": {"eV": 2.45, "percent_on_the_guest": 37}, "lowest_empty_orbital": {"eV": 7.31, "percent_on_the_guest": 2}}}}}, "structure": {"host": {"relaxed_in": "r²SCAN", "relaxed_by": "our DFT code", "cell": {"a": 10.019, "b": 6.231, "c": 7.364, "beta": 132.87}, "sites": [["Ga", "2a", 0, 0, 0], ["Al", "2a", 0.0854, 0, 0.6667], ["Al", "2a", 0.5012, 0, 0.0005], ["Al", "2a", 0.5827, 0, 0.666], ["Al", "4b", 0.2511, 0.2502, 0.5008], ["Al", "4b", 0.3348, 0.2494, 0.1681], ["N", "2a", 0.3109, 0, 0.0007], ["N", "2a", 0.3929, 0, 0.6667], ["N", "2a", 0.8052, 0, 1], ["N", "2a", 0.8928, 0, 0.6602], ["N", "4b", 0.0613, 0.2506, 0.5008], ["N", "4b", 0.1471, 0.2548, 0.1709]], "starting_structure": "an ordered model of a disordered alloy, made by putting other elements into a structure from the Materials Project or the Crystallography Open Database and relaxing it with the learned potential PET-OMat"}, "defect_in_r²SCAN": {"supercell_vectors_Å": [[-5.009, -6.231, -5.396], [5.009, -6.231, 5.396], [-5.01, -6.231, 5.398]], "the_16_nearest_atoms_from_the_guest_by_charge_Å": {"+3": [["N", 0.5, 1.63, 0.92], ["N", 0.5, -1.63, 0.92], ["N", 0.51, 0.0, -1.87], ["N", -2.01, 0.0, -0.01], ["N", 2.94, 0.0, -0.01], ["Al", 2.48, 1.58, 0.91], ["Al", 2.48, -1.58, 0.91], ["Al", 2.49, 0.0, -1.84], ["Al", -0.16, -1.56, 2.78], ["Al", -0.16, 1.56, 2.78], ["Al", -0.16, -1.64, -2.75], ["Al", -0.16, 1.64, -2.75], ["Al", -0.16, 3.2, -0.06], ["Al", -0.16, -3.2, -0.06], ["Al", -2.64, -1.62, 0.93], ["Al", -2.64, 1.62, 0.93]], "+2": [["N", 0.49, 0.0, -1.93], ["N", 0.47, 1.63, 1.06], ["N", 0.47, -1.63, 1.06], ["N", -2.04, 0.0, 0.04], ["N", 2.88, 0.0, 0.05], ["Al", 2.44, 0.0, -1.8], ["Al", 2.42, 1.58, 0.99], ["Al", 2.42, -1.58, 0.99], ["Al", -0.18, -1.62, -2.7], ["Al", -0.18, 1.62, -2.7], ["Al", -0.17, 3.17, 0.03], ["Al", -0.17, -3.17, 0.03], ["Al", -2.66, 0.0, -1.8], ["Al", -2.64, -1.6, 0.99], ["Al", -2.64, 1.6, 0.99], ["Al", -0.18, 1.56, 2.85]], "+1": [["N", -2.04, 0.0, 0.01], ["N", 0.55, 0.0, -2.0], ["N", 0.53, 1.73, 1.01], ["N", 0.53, -1.73, 1.01], ["N", 2.92, 0.0, 0.01], ["Al", 2.44, 1.59, 0.94], ["Al", 2.44, -1.59, 0.94], ["Al", 2.45, 0.0, -1.84], ["Al", -0.11, -1.6, -2.73], ["Al", -0.11, 1.6, -2.73], ["Al", -0.11, -3.17, -0.01], ["Al", -0.11, 3.17, -0.01], ["Al", -0.11, 1.57, 2.76], ["Al", -0.11, -1.57, 2.77], ["Al", -2.59, -1.6, 0.94], ["Al", -2.59, 1.6, 0.94]], "0": [["N", -2.11, 0.0, 0.01], ["N", 0.75, 0.0, -1.98], ["N", 0.73, 1.71, 1.01], ["N", 0.73, -1.71, 1.01], ["Al", -2.49, 0.0, -1.82], ["Al", -2.48, -1.58, 0.94], ["Al", -2.48, 1.58, 0.94], ["Al", 0.06, -1.58, -2.7], ["Al", 0.06, 1.58, -2.7], ["Al", 0.06, 3.14, 0.01], ["Al", 0.06, -3.14, 0.01], ["Al", 0.06, 1.57, 2.75], ["Al", 0.06, -1.57, 2.75], ["N", 3.17, 0.0, 0.02], ["Al", 2.6, 1.56, 0.93], ["Al", 2.6, -1.56, 0.93]], "-1": [["N", 0.73, 0.0, -1.93], ["N", -2.18, 0.0, 0.32], ["N", 0.6, 1.68, 1.32], ["N", 0.6, -1.68, 1.32], ["Al", -0.04, 1.58, -2.46], ["Al", -0.04, -1.58, -2.46], ["Al", -2.54, 0.0, -1.51], ["Al", 2.54, 0.0, -1.56], ["N", 3.08, 0.0, 0.28], ["Al", -0.04, 3.09, 0.29], ["Al", -0.04, -3.09, 0.29], ["Al", 2.46, 1.55, 1.2], ["Al", 2.46, -1.55, 1.2], ["Al", -2.55, 1.56, 1.21], ["Al", -2.55, -1.57, 1.21], ["Al", -0.05, 1.56, 3.02]], "-2": [["N", 0.95, 0.27, -1.81], ["N", -2.1, 0.2, 0.51], ["N", 0.74, -1.48, 1.49], ["N", 0.77, 1.93, 1.45], ["Al", 0.09, -1.32, -2.21], ["Al", -2.36, 0.2, -1.33], ["Al", 0.09, -2.83, 0.42], ["Al", 0.1, 1.8, -2.28], ["Al", 2.72, 0.23, -1.39], ["Al", -2.42, -1.37, 1.37], ["Al", 2.59, -1.32, 1.35], ["N", -1.83, -1.36, -2.3], ["N", 3.25, 0.22, 0.44], ["Al", -2.4, 1.78, 1.37], ["N", 0.71, -2.92, -1.38], ["Al", 0.12, 3.3, 0.45]], "-3": [["N", 1.28, 0.0, -1.67], ["N", -2.07, 0.0, 0.58], ["Al", -2.07, 0.0, -1.3], ["N", 1.05, -1.71, 1.51], ["N", 1.05, 1.72, 1.51], ["Al", 0.33, -1.5, -2.13], ["Al", 0.33, 1.5, -2.13], ["Al", -2.18, -1.59, 1.41], ["Al", -2.18, 1.59, 1.41], ["Al", 0.35, -3.04, 0.48], ["Al", 0.35, 3.04, 0.48], ["N", -1.6, 1.6, -2.28], ["N", -1.6, -1.6, -2.28], ["Al", 3.03, 0.0, -1.33], ["N", 0.95, 3.12, -1.32], ["N", 0.95, -3.12, -1.32]]}}}, "notes": {"on all the methods": ["Charges from +3 to −3 were calculated, in a supercell of 64 atoms whose images lie 9.6 Å apart. There, at one mean-value k-point, away from Γ, VASP relaxed 91 defect structures with PBEsol, and then, with r²SCAN, the best at each charge that the defect held. A relaxation stops, often at its first step in the second functional, once it is predicted to gain under 4 meV more in the first or 8 meV in the second (16 after its first step), and that gain is counted. One that runs out of steps may have up to 50 meV left. The size correction (after Kumagai and Oba) uses a static permittivity of 8.0 to 9.3 by axis. Of the structures in PBEsol, 44 began from random distortions, at charges of +3, +2, +1, 0, −1, −2 and −3. Where PBEsol left other forms near the best there, the lowest few were relaxed in r²SCAN too. Last, seven in PBEsol began from the best structure of a nearby charge. That stage found no clearly lower state that is counted. Since the first supercell's size can decide between close structures, four more of them, at charges of −1, −2 and −3, were relaxed in r²SCAN in a larger one too. No clearly lower state came of that.", "Only the nearest neighbours are listed, so longer bonds may be left out.", "Every value leaves out spin–orbit coupling, which in r²SCAN hardly changes the host's gap. It is strong in the 5d shell of Pt, so any level or spin that involves that shell is less sure.", "The host was relaxed with its symmetry kept. On a coarser k-mesh that both codes took, VASP's gap with the supercell's PAW files differs from our DFT code's in HSE06 by −0.008 eV (−0.2%), and in DD-RSH-CAM by −0.045 eV (−0.7%). The conduction-band bottom is set by our DFT code's gap, so depths below it from VASP's cells would change by as much against VASP's own.", "DD-RSH-CAM's share of exact exchange comes from the electronic permittivity in r²SCAN, and wasn't made self-consistent. Fitted to the screening in the random-phase approximation on r²SCAN's bands, its inverse range is 1.44 Å⁻¹.", "The search can still miss a lower structure. In 91 settled defects of a random sample, twelve further random starting structures at each charge that they held lowered the least energy at some Fermi level by over 0.1 eV in 11, in r²SCAN's first supercell. The median of those falls was 0.4 eV (17% of the gap), and the largest 1.9 eV. Counting unstable charges too, 27 of 424 states fell by over 0.1 eV. This record's values include no such further random structures.", "To scale any error here, 0.1 eV is 1.9% of this crystal's gap in HSE06. The tests and other runs of ours that the methods' notes cite mostly used earlier builds of the programs."], "on r²SCAN": ["Aligned by the mean electrostatic potential, HSE06's valence-band top lies 0.63 eV below r²SCAN's, and its conduction-band bottom 0.11 eV above r²SCAN's, whose gap is 4.48 eV with the supercell's settings. Unless it is said below, a deep level stays put while those edges move, so its depth changes by that edge's shift.", "With r²SCAN, VASP also relaxed the states that are stable or nearly so in a larger supercell, of 128 atoms whose images lie 11.8 Å apart, and corrected them likewise. That changed their energies by +0.01 eV at +3, +0.09 eV at +2, +0.02 eV at +1, +0.05 eV at 0, +0.10 eV at −1, +0.11 eV at −2 and +0.15 eV at −3. The results include those changes, while the structures and the relaxation that follows a capture are the first cell's. Any other charge takes the change of the nearest one that was repeated. Counting from the valence-band top, the first cell alone gave (+3/+2) at 0.02 eV; (+2/+1) at 0.85 eV; (+1/0) at 1.68 eV; (0/−1) at 2.94 eV; (−1/−2) at 3.64 eV; (−2/−3) at 4.28 eV.", "At a charge of +1, with two unpaired electrons and 54% of the atoms' spin on one Pt, it has 4 N at 2.04 to 2.07 Å, where Ga had 4 N at 1.94 Å. At a charge of 0, with three unpaired electrons and 58% of the atoms' spin on one Pt, it has 4 N at 2.11 Å, where Ga had 4 N at 1.94 Å. At a charge of +2, with one unpaired electron and 50% of the atoms' spin on one Pt, it has 4 N at 1.99 to 2.04 Å, where Ga had 4 N at 1.94 Å. At a charge of +3, it has 4 N at 1.94 to 2.01 Å, where Ga had 4 N at 1.94 Å. At a charge of −1, with two unpaired electrons and 61% of the atoms' spin on one Pt, it has 4 N at 2.06 to 2.22 Å, where Ga had 4 N at 1.94 Å, and lies 0.3 Å off the site.", "These energies put the crystal 2 meV per atom above its competing phases of other formulas, which is within the functional's error, so it is taken as level with them, which narrows the chemical potentials' range or fixes them.", "Of that relaxation, 0.24 eV is the correction for the cell's size, mostly for the ions' polarisation beyond it. The motion and its forces are only those within the cell. By the forces that set off that motion, the phonons' mean energy is 61 meV. That makes the band 0.50 eV wide at half its height in the cold, and 0.54 eV at 300 K. The two states' parabolas cross 1.8 eV up, which is the classical barrier to capture without light. Any error in HSE06's gap passes into these energies. Stiff modes rule the phonons' mean energy, and far softer ones the atoms' motion, so that Huang–Rhys factor can't be trusted. This isn't the light of a transition within Pt's own d or f shells, which wasn't calculated. In our tests of an earlier version of this method in GaN, emission peaks were 0.15 to 0.9 eV too low, or 4 to 26% of its gap.", "Where Pt has a partly filled d or f shell, its levels are less sure, since r²SCAN misplaces such a shell. That near the valence-band top, and at so high a charge, (+3/+2) may not lie in the gap at all, given the error of the correction for the cell's size.", "N₂ is taken as no richer than at 1000 K and 1 bar, and all else is at 0 K.", "The size correction reaches 2.7 eV in the first supercell, so the energy at a charge of +3 and −3 is less sure. The level (+3/+2) lies inside r²SCAN's own valence band, and would leave the gap if it moved with that edge to HSE06's. Its structure at a charge of −2 and −3 isn't described here, and may differ by bonds that are broken or made. HSE06 often makes so wide a gap too narrow, by a few tenths of an eV or, in the widest, by over 2 eV, so levels may lie further from one edge or both than is given, and one just inside the true gap may be missed. The edges' error also passes into the formation energies of charged states, and of those with a shallow or localised carrier.", "The chemical potentials rest on energies at 0 K in r²SCAN, by our DFT code, of the elements, the host and any competing phases, each relaxed within its symmetry and searched for lower magnetic states in small cells. Those phases were picked from lists of known and predicted crystals by earlier calculations and learned potentials' estimates, so one may have been missed. Unmeasured cells that seem to be only the host with a little of the guest weren't counted."], "on HSE06": ["Our DFT code then relaxed the perfect cell and seven of the defect's structures in HSE06, on the same lattice. The perfect cell's atoms moved by up to 0.01 Å, which gained 0.01 eV, and the defect's structures were given the same moves beforehand. The valence-band top and the gap of 5.23 eV are HSE06's by our DFT code for the crystal's own cell, whose atoms were relaxed likewise, but on a k-mesh and with its symmetry kept. That hardly changed the gap.", "At each structure's end our DFT code searched for a lower electronic state, with the net spin free. The atoms were held in that search, so it can miss a state that is lower only once they have moved. For the states that count it found none more than 0.03 eV lower.", "With r²SCAN, VASP also relaxed the states that are stable or nearly so in a larger supercell, of 128 atoms whose images lie 11.8 Å apart, and corrected them likewise. That changed their energies by +0.01 eV at +3, +0.09 eV at +2, +0.02 eV at +1, +0.05 eV at 0, +0.10 eV at −1, +0.11 eV at −2 and +0.15 eV at −3. HSE06 wasn't run in that cell, and its energies at those charges are given the same changes. Any other charge takes the change of the nearest one that was repeated.", "As the Fermi level rises through the gap, the defect's charge goes from +2 to +1, then 0, then −1, then −2, then −3. (+2/+1) lies 0.55 eV above the valence-band top and 4.68 eV below the conduction-band bottom. (+1/0) lies 1.52 eV above the valence-band top and 3.71 eV below the conduction-band bottom. (0/−1) lies 2.80 eV above the valence-band top and 2.43 eV below the conduction-band bottom. (−1/−2) lies 3.55 eV above the valence-band top and 1.68 eV below the conduction-band bottom. (−2/−3) lies 4.23 eV above the valence-band top and 0.99 eV below the conduction-band bottom.", "At a charge of +1, with two unpaired electrons and 45% of the atoms' spin on one Pt, it has 4 N at 2.01 to 2.04 Å, where Ga had 4 N at 1.93 Å. At a charge of +2, with one unpaired electron and 61% of the atoms' spin on one Pt and one N, it has 4 N at 1.97 to 2.01 Å, where Ga had 4 N at 1.93 Å. At a charge of 0, with three unpaired electrons and 50% of the atoms' spin on one Pt, it has 4 N at 2.09 Å, where Ga had 4 N at 1.93 Å. At a charge of −1, with two unpaired electrons and 54% of the atoms' spin on one Pt, it has 4 N at 2.08 to 2.17 Å, where Ga had 4 N at 1.93 Å. At a charge of −2, with one unpaired electron and 59% of the atoms' spin on one Pt, it has 3 N at 2.05 to 2.19 Å, where Ga had 4 N at 1.93 Å (of which 1 N is now 2.51 Å away), and lies 0.4 Å off the site.", "The defect's own relaxation in HSE06 gained 0.05 eV at +3, 0.04 eV at +2, 0.03 eV at +1, 0.02 eV at 0, 0.04 eV at −1, 0.03 eV at −2 and 0.02 eV at −3.", "At a charge of −1 the defect can capture a hole from the valence-band top, which frees 2.80 eV. The atoms then move, by 2.8 amu^½ Å in mass-weighted distance, and give 0.61 eV to phonons, so the emission peaks at 2.19 eV. Of that relaxation, 0.24 eV is the correction for the cell's size, mostly for the ions' polarisation beyond it. The motion and its forces are only those within the cell. By the forces that set off that motion, the phonons' mean energy is 71 meV, and so the Huang–Rhys factor is 8.7. That makes the band 0.49 eV wide at half its height in the cold, and 0.52 eV at 300 K. The two states' parabolas cross 1.9 eV up, which is the classical barrier to capture without light. Any error in HSE06's gap passes into these energies. Stiff modes rule the phonons' mean energy, so the Huang–Rhys factor is a lower bound. This isn't the light of a transition within Pt's own d or f shells, which wasn't calculated. This hybrid's light, as it's calculated here, wasn't checked against measurement.", "Where Pt has a partly filled d or f shell, its levels are less sure, since its starting structures and spins come from semilocal functionals, and a hybrid too can misplace such a shell.", "HSE06 often makes so wide a gap too narrow, by a few tenths of an eV or, in the widest, by over 2 eV, so levels may lie further from one edge or both than is given, and one just inside the true gap may be missed."], "on DD-RSH-CAM": ["Our DFT code then relaxed the perfect cell and seven of the defect's structures in DD-RSH-CAM, on the same lattice. The perfect cell's atoms moved by up to 0.01 Å, which gained 0.00 eV, and the defect's structures were given the same moves beforehand. The valence-band top and the gap of 5.99 eV are DD-RSH-CAM's by our DFT code for the crystal's own cell, whose atoms were relaxed likewise, but on a k-mesh and with its symmetry kept. That hardly changed the gap. DD-RSH-CAM's share of exact exchange falls from 100% at short range to 23% at long range, which is the inverse of the crystal's electronic permittivity, and is half way between at 0.3 Å.", "At each structure's end our DFT code searched for a lower electronic state, with the net spin free. The atoms were held in that search, so it can miss a state that is lower only once they have moved. For the states that count it found none more than 0.03 eV lower.", "With r²SCAN, VASP also relaxed the states that are stable or nearly so in a larger supercell, of 128 atoms whose images lie 11.8 Å apart, and corrected them likewise. That changed their energies by +0.01 eV at +3, +0.09 eV at +2, +0.02 eV at +1, +0.05 eV at 0, +0.10 eV at −1, +0.11 eV at −2 and +0.15 eV at −3. DD-RSH-CAM wasn't run in that cell, and its energies at those charges are given the same changes. Any other charge takes the change of the nearest one that was repeated.", "As the Fermi level rises through the gap, the defect's charge goes from +3 to +2, then +1, then 0, then −1, then −2, then −3. (+3/+2) lies 0.27 eV above the valence-band top and 5.71 eV below the conduction-band bottom. (+2/+1) lies 0.96 eV above the valence-band top and 5.03 eV below the conduction-band bottom. (+1/0) lies 1.89 eV above the valence-band top and 4.10 eV below the conduction-band bottom. (0/−1) lies 3.35 eV above the valence-band top and 2.64 eV below the conduction-band bottom. (−1/−2) lies 4.19 eV above the valence-band top and 1.80 eV below the conduction-band bottom. (−2/−3) lies 4.88 eV above the valence-band top and 1.11 eV below the conduction-band bottom.", "That puts (+3/+2) 5.12 eV, (+2/+1) 4.45 eV, (+1/0) 3.51 eV, (0/−1) 2.24 eV, (−1/−2) 1.57 eV and (−2/−3) 0.91 eV below HSE06's conduction-band bottom.", "At a charge of +1, with two unpaired electrons and 46% of the atoms' spin on one Pt, it has 4 N at 2.00 to 2.04 Å, where Ga had 4 N at 1.94 Å. At a charge of +2, with one unpaired electron and 65% of the atoms' spin on one Pt and one N, it has 4 N at 1.96 to 2.00 Å, where Ga had 4 N at 1.94 Å. At a charge of 0, with three unpaired electrons and 52% of the atoms' spin on one Pt, it has 4 N at 2.09 Å, where Ga had 4 N at 1.94 Å. At a charge of +3, it has 4 N at 1.90 to 1.97 Å, where Ga had 4 N at 1.94 Å. At a charge of −1, with two unpaired electrons and 59% of the atoms' spin on one Pt, it has 4 N at 2.11 to 2.17 Å, where Ga had 4 N at 1.94 Å.", "The defect's own relaxation in DD-RSH-CAM gained 0.07 eV at +3, 0.05 eV at +2, 0.03 eV at +1, 0.02 eV at 0, 0.07 eV at −1, 0.05 eV at −2 and 0.03 eV at −3.", "At a charge of −1 the defect can capture a hole from the valence-band top, which frees 3.35 eV. The atoms then move, by 2.1 amu^½ Å in mass-weighted distance, and give 0.59 eV to phonons, so the emission peaks at 2.76 eV. Of that relaxation, 0.24 eV is the correction for the cell's size, mostly for the ions' polarisation beyond it. The motion and its forces are only those within the cell. By the forces that set off that motion, the phonons' mean energy is 76 meV, and so the Huang–Rhys factor is 7.8. That makes the band 0.50 eV wide at half its height in the cold, and 0.53 eV at 300 K. The two states' parabolas cross 3.2 eV up, which is the classical barrier to capture without light. Any error in DD-RSH-CAM's gap passes into these energies. Stiff modes rule the phonons' mean energy, so the Huang–Rhys factor is a lower bound. This isn't the light of a transition within Pt's own d or f shells, which wasn't calculated. This hybrid's light, as it's calculated here, wasn't checked against measurement.", "Where Pt has a partly filled d or f shell, its levels are less sure, since its starting structures and spins come from semilocal functionals, and a hybrid too can misplace such a shell. That near the valence-band top, and at so high a charge, (+3/+2) may not lie in the gap at all, given the error of the correction for the cell's size."]}, "run_times": ["HSE06 single point, with a search for lower states, in our DFT code, 2 runs (64 atoms): 99 to 284 s each on 8 vCPUs (AMD EPYC, Intel Xeon).", "HSE06 relaxation, with a search for lower states, in our DFT code, 8 runs (64 atoms): 53 to 975 s each on 8 vCPUs (AMD EPYC, Intel Xeon).", "HSE06 band edges of the host in our DFT code (16 atoms): 16 s on 16 vCPUs (AMD EPYC).", "HSE06 relaxation of the host's own cell in our DFT code (16 atoms): 155 s on 8 vCPUs (Intel Xeon).", "HSE06 band edges of the host in our DFT code (16 atoms): 84 s on 8 vCPUs (Intel Xeon).", "DD-RSH-CAM single point, with a search for lower states, in our DFT code, 2 runs (64 atoms): 124 to 326 s each on 8 vCPUs (AMD EPYC, Intel Xeon).", "DD-RSH-CAM relaxation, with a search for lower states, in our DFT code, 8 runs (64 atoms): 70 to 1,428 s each on 8 vCPUs (AMD EPYC, Intel Xeon).", "DD-RSH-CAM band edges of the host in our DFT code (16 atoms): 28 s on 16 vCPUs (AMD EPYC).", "DD-RSH-CAM relaxation of the host's own cell in our DFT code (16 atoms): 94 s on 8 vCPUs (AMD EPYC).", "DD-RSH-CAM band edges of the host in our DFT code (16 atoms): 79 s on 8 vCPUs (AMD EPYC).", "HSE06 single point of a reference in our DFT code, 2 runs (1 to 4 atoms): 16 to 38 s each on 8 vCPUs (AMD EPYC).", "r²SCAN single point, with a search for lower states, in our DFT code, 8 runs (64 atoms): 21 to 224 s each on 8 vCPUs (AMD EPYC, Intel Xeon).", "r²SCAN single point of a reference in our DFT code, 2 runs (1 to 4 atoms): 3 to 5 s each on 8 vCPUs (AMD EPYC).", "G₀W₀ of the host in our DFT code (16 atoms): 18 s on 16 vCPUs (AMD EPYC).", "G₀W₀ of a doped supercell in our DFT code, 2 runs (64 atoms): 31 to 83 s each on 16 vCPUs (AMD EPYC)."]}